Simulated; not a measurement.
{"formula": "C9H12N2O5", "space_group": "C2", "property": "Bader charges", "method": {"name": "r²SCAN+rVV10, with Bader's analysis of the density", "program": "our DFT code", "known_error": "In our tests on over 100 crystals, our DFT code's and VASP's mean charges of an element differed by 0.01 e in the median, and by about 0.3 e at most, in perchlorates, where our DFT code's match a calculation with all the electrons."}, "notes": ["Sites are numbered by element in the order of the structure's list, and are given only where an element's atoms differ by 0.05 e or more.", "A Bader charge is not an oxidation state: in a salt it's usually smaller, and in an alloy it also counts how the atoms share the space.", "Our own script averages the atoms' charges, and gives any maximum of the density on a bond between two like atoms of a non-metal or metalloid to those atoms.", "The remaining notes are on the crystal's structure and ground state.", "In a crystal of molecules, the gap in r²SCAN+rVV10 was typically 35 to 45% narrower than by G₀W₀ in our tests."], "structure": {"cell": {"a": 25.761, "b": 5.898, "c": 6.371, "beta": 100.89}, "sites": [["C", "4c", 0, 0, 0.2563], ["C", "4c", 0.0217, 0.2256, 0.788], ["C", "4c", 0.0529, 0.9083, 0.8387], ["C", "4c", 0.0731, 0.1402, 0.8882], ["C", "4c", 0.1202, 0.4272, 0.4899], ["C", "4c", 0.1522, 0.755, 0.3144], ["C", "4c", 0.1742, 0.4959, 0.6117], ["C", "4c", 0.1771, 0.7466, 0.5533], ["C", "4c", 0.1936, 0.7214, 0.1763], ["H", "4c", 0.0297, 0.5483, 0.8023], ["H", "4c", 0.0761, 0.6314, 0.2548], ["H", "4c", 0.0892, 0.4827, 0.573], ["H", "4c", 0.1174, 0.4579, 0.1575], ["H", "4c", 0.1147, 0.248, 0.4505], ["H", "4c", 0.1299, 0.9099, 0.2702], ["H", "4c", 0.1527, 0.8469, 0.6421], ["H", "4c", 0.1774, 0.4688, 0.7828], ["H", "4c", 0.1792, 0.0424, 0.0625], ["H", "4c", 0.2052, 0.3999, 0.5562], ["H", "4c", 0.217, 0.8162, 0.5862], ["H", "4c", 0.2342, 0.9149, 0.9902], ["O", "4c", -0.0008, 0.4251, 0.2455], ["O", "4c", 0.0436, 0.9174, 0.3315], ["O", "4c", 0.0715, 0.714, 0.8708], ["O", "4c", 0.1155, 0.2237, 0.9831], ["O", "4c", 0.2159, 0.536, 0.173], ["N", "4c", 0.1133, 0.5617, 0.2854], ["N", "4c", 0.2046, 0.9085, 0.0759]], "relaxed_in": "r²SCAN+rVV10", "starting_structure": "a measured one from the Crystallography Open Database"}, "values": {"mean_charges_e": {"C": 0.62, "H": 0.26, "O": -1.25, "N": -1.21}, "charges_of_unlike_sites_e": {"C1": 0.99, "C2": 0.66, "C3": 0.89, "C4": 0.94, "C5": 0.26, "C6": 0.26, "C7": 0.02, "C8": 0.0, "C9": 1.57, "H1": 0.66, "H2": 0.5, "H3": 0.07, "H4": 0.52, "H5": 0.07, "H6": 0.09, "H7": 0.03, "H8": 0.07, "H9": 0.5, "H10": 0.03, "H11": 0.06, "H12": 0.5, "N1": -1.08, "N2": -1.34}, "mean_basin_volumes_Å3": {"C": 7.4, "H": 4.6, "O": 17.0, "N": 13.6}}, "ground_state": {"method": "r²SCAN+rVV10", "program": "our DFT code", "energy_above_hull_meV_per_atom": 212, "magnetic_order": "none"}, "notes_on_the_results": {"notes": ["The remaining notes are on the crystal's structure and ground state.", "Its volume ends 5% smaller than in the measured structure from which it began. The calculation leaves out thermal and zero-point expansion."]}, "run_times": {"this_property": ["Our DFT code, r²SCAN+rVV10 single point with Bader charges (56 atoms, 100 k-points): 44 s on 16 vCPUs (Intel Xeon)."]}}